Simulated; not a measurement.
{"formula": "Nb2V4Zn3N3", "space_group": "C2/c", "property": "orbital make-up of the electronic states", "method": {"name": "r²SCAN, with Löwdin's projections of the states", "program": "our DFT code", "known_error": "In our tests on 61 crystals, our DFT code and VASP agreed within 0.05 eV on a centre and 1 point on a share nine times in ten, but another choice of orbitals often changes a share by 10 to 60% of itself, and typically moves a centre by 0.1 eV, or by 0.3 for an early metal's d and 0.7 for a metal's p."}, "notes": ["Our DFT code projects the states on free atoms' orbitals, made orthogonal by Löwdin's method, and our own script averages over energy, so counts and shares are approximate.", "A shell's centre is the mean energy of the middle 80% of its filled states, over all its element's atoms, and its marks are the means around their 10% and 90% points. Its count includes its share of the bonds, so a formally empty shell has one too.", "What a shell has below the lowest energy that is counted, as in the 2s bands of N, O and F, is left out, so its count can be short.", "In our tests against measurement (in arXiv:1505.05245 and arXiv:2007.11150), r²SCAN put the d states of Zn and Cd 1.6 to 3.2 eV too high.", "Energies are from the Fermi level, and states are counted down to −12 eV, or −17 for Zn 3d. A shell may have gaps between its marks, so its centre is a mean and needn't be a level. Weight in a distant band can pull a mark far out, and the centre too.", "Densities of states are of both spins, and are converged to about 5%, except beside narrow peaks and in dips. Those at the Fermi level are averaged over about 0.1 eV, so beside a steep edge they take in its tail.", "The rest of the states lies in shells that aren't named, such as most elements' outer s, or in no orbital, as between the atoms. Most metals' empty p shells aren't projected on, so their neighbours' counts and shares take in part of that weight."], "structure": {"cell": {"a": 8.776, "b": 5.068, "c": 13.148, "beta": 102.88}, "sites": [["Nb", "8f", 0.043, 0.0827, 0.8811], ["V", "8f", 0.107, 0.4145, 0.0743], ["V", "8f", 0.2268, 0.4156, 0.4254], ["Zn", "4e", 0, 0.428, 0.25], ["Zn", "8f", 0.2445, 0.1608, 0.2496], ["N", "4c", 0.25, 0.25, 0], ["N", "8f", 0.0783, 0.2347, 0.4998]], "relaxed_in": "r²SCAN", "starting_structure": "a calculated one from the Open Quantum Materials Database"}, "values": {"filled_shells": {"Nb 4d": {"electrons_per_atom": 4.2, "centre_eV": -2.75, "lower_mark_eV": -6.9, "upper_mark_eV": -0.7}, "V 3d": {"electrons_per_atom": 3.8, "centre_eV": -2.66, "lower_mark_eV": -6.8, "upper_mark_eV": -0.5}, "Zn 3d": {"electrons_per_atom": 9.9, "centre_eV": -7.47, "lower_mark_eV": -8.0, "upper_mark_eV": -7.0}, "N 2p": {"electrons_per_atom": 4.1, "centre_eV": -6.39, "lower_mark_eV": -7.7, "upper_mark_eV": -4.6}}, "states_at_the_fermi_level_per_eV_per_atom": 0.49, "mean_states_per_eV_per_atom_in_ranges_from_the_fermi_level": {"−1.5 to 0 eV": 0.53, "−0.3 to 0 eV": 0.44, "0 to 0.3 eV": 0.55, "0 to 1.5 eV": 0.74}, "shares_at_the_fermi_level_percent": {"V 3d": 64, "Nb 4d": 23, "N 2p": 5, "Zn 3d": 1, "the rest": 7}, "states_at_the_fermi_level_per_eV_per_atom_of_its_element": {"Nb 4d": 0.69, "V 3d": 0.93, "Zn 3d": 0.023, "N 2p": 0.095}}, "ground_state": {"method": "r²SCAN", "program": "our DFT code", "energy_above_hull_meV_per_atom": 49, "magnetic_order": "none"}, "notes_on_the_results": {"notes": ["Within 1.5 eV of the Fermi level the density of states, per eV and atom and averaged over about 0.1 eV, is highest (0.96) at the upper end of that range. Within 1.5 eV of the Fermi level it is lowest (0.40) at −0.50 eV."]}, "run_times": {"this_property": ["Our DFT code, r²SCAN single point with density of states (24 atoms, 8×8×8 k-mesh, 15×15×15 k-mesh for the density of states): 7.1 min on 16 vCPUs (Intel Xeon)."]}}